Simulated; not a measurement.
{"formula": "TiCoIrZn", "space_group": "F-43m", "property": "orbital make-up of the electronic states", "method": {"name": "r²SCAN, with Löwdin's projections of the states", "program": "our DFT code", "known_error": "In our tests on 61 crystals, our DFT code and VASP agreed within 0.05 eV on a centre and 1 point on a share nine times in ten, but another choice of orbitals often changes a share by 10 to 60% of itself, and typically moves a centre by 0.1 eV, or by 0.3 for an early metal's d and 0.7 for a metal's p."}, "notes": ["Our DFT code projects the states on free atoms' orbitals, made orthogonal by Löwdin's method, and our own script averages over energy, so counts and shares are approximate.", "A shell's centre is the mean energy of the middle 80% of its filled states, over all its element's atoms, and its marks are the means around their 10% and 90% points. Its count includes its share of the bonds, so a formally empty shell has one too.", "In our tests against measurement (in arXiv:1505.05245 and arXiv:2007.11150), r²SCAN put the d states of Zn and Cd 1.6 to 3.2 eV too high.", "Energies are from the Fermi level, and states are counted down to −12 eV, or −17 for Ti 3d and Zn 3d. A shell may have gaps between its marks, so its centre is a mean and needn't be a level. Weight in a distant band can pull a mark far out, and the centre too.", "Densities of states are of both spins, and are converged to about 5%, except beside narrow peaks and in dips. Those at the Fermi level are averaged over about 0.1 eV, so beside a steep edge they take in its tail.", "The rest of the states lies in shells that aren't named, such as most elements' outer s, or in no orbital, as between the atoms. Most metals' empty p shells aren't projected on, so their neighbours' counts and shares take in part of that weight.", "These states are calculated without spin–orbit coupling, which would split Ir 5d.", "The remaining notes are on the crystal's structure and ground state.", "r²SCAN can give a metal moments that are too large, or that the real one lacks, and can choose the wrong order."], "caution": "The crystal's structure or ground state is in some doubt; see the notes after the results.", "values": {"filled_shells": {"Ti 3d": {"electrons_per_atom": 2.9, "centre_eV": -2.47, "lower_mark_eV": -5.2, "upper_mark_eV": -0.6}, "Co 3d": {"electrons_per_atom": 7.9, "centre_eV": -1.81, "lower_mark_eV": -3.6, "upper_mark_eV": -0.7}, "Ir 5d": {"electrons_per_atom": 8.2, "centre_eV": -3.12, "lower_mark_eV": -5.4, "upper_mark_eV": -1.4}, "Zn 3d": {"electrons_per_atom": 9.9, "centre_eV": -7.09, "lower_mark_eV": -7.3, "upper_mark_eV": -6.2}}, "states_at_the_fermi_level_per_eV_per_atom": 0.27, "mean_states_per_eV_per_atom_in_ranges_from_the_fermi_level": {"−1.5 to 0 eV": 0.99, "−0.3 to 0 eV": 0.23, "0 to 0.3 eV": 0.29, "0 to 1.5 eV": 0.43}, "shares_at_the_fermi_level_percent": {"Co 3d": 28, "Ti 3d": 28, "Ir 5d": 18, "Zn 3d": 1, "the rest": 25}, "states_at_the_fermi_level_per_eV_per_atom_of_its_element": {"Ti 3d": 0.3, "Co 3d": 0.3, "Ir 5d": 0.19, "Zn 3d": 0.009}}, "structure": {"cell": {"a": 5.968}, "sites": [["Ti", "4a", 0, 0, 0], ["Co", "4c", 0.25, 0.25, 0.25], ["Ir", "4d", 0.75, 0.75, 0.75], ["Zn", "4b", 0.5, 0.5, 0.5]], "relaxed_in": "r²SCAN", "starting_structure": "a calculated one from the Open Quantum Materials Database"}, "ground_state": {"method": "r²SCAN", "program": "our DFT code", "energy_above_hull_meV_per_atom": 0, "magnetic_order": "antiferromagnetic"}, "notes_on_the_results": {"notes": ["Within 1.5 eV of the Fermi level the density of states, per eV and atom and averaged over about 0.1 eV, is highest (1.55) at −1.00 eV. Within 1.5 eV of the Fermi level it is lowest (0.21) at −0.10 eV.", "The remaining notes are on the crystal's structure and ground state.", "In its magnetic order, a distortion strains the crystal by up to 0.7%, which is averaged out in the structure that is given."]}, "run_times": {"this_property": ["Our DFT code, r²SCAN single point with density of states (16 atoms, 7×7×7 k-mesh, 12×12×12 k-mesh for the density of states, spin-polarised): 3.2 min on 16 vCPUs (AMD EPYC)."]}}